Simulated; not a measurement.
{"formula": "C42H22N8O2", "space_group": "C2", "property": "orbital make-up of the electronic states", "method": {"name": "r²SCAN+rVV10, with Löwdin's projections of the states", "program": "our DFT code", "known_error": "In our tests on 61 crystals, our DFT code and VASP agreed within 0.05 eV on a centre and 1 point on a share nine times in ten, but another choice of orbitals often changes a share by 10 to 60% of itself, and typically moves a centre by 0.1 eV, or by 0.3 for an early metal's d and 0.7 for a metal's p."}, "notes": ["Our DFT code projects the states on free atoms' orbitals, made orthogonal by Löwdin's method, and our own script averages over energy, so counts and shares are approximate.", "A shell's centre is the mean energy of the middle 80% of its filled states, over all its element's atoms, and its marks are the means around their 10% and 90% points. Its count includes its share of the bonds, so a formally empty shell has one too.", "Energies are from the valence-band top, and states are counted down to −12 eV. A shell may have gaps between its marks, so its centre is a mean and needn't be a level. Weight in a distant band can pull a mark far out, and the centre too.", "The shares of the highest filled and the lowest empty state are means over any states that are degenerate with them. Those within 0.3 eV can differ, since a flatter band nearby can outweigh that state.", "The rest of the states lies in shells that aren't named, such as most elements' outer s, or in no orbital, as between the atoms."], "caution": "Some of these results are doubtful; see the notes after them.", "structure": {"cell": {"a": 26.349, "b": 7.075, "c": 8.709, "beta": 100.78}, "sites": [["C", "4c", 0.0284, 0, 0.0069], ["C", "4c", 0.0425, 0.8363, 0.2647], ["C", "4c", 0.0504, 0.0861, 0.8916], ["C", "4c", 0.0615, 0.9197, 0.1386], ["C", "4c", 0.0754, 0.7771, 0.3968], ["C", "4c", 0.0866, 0.2912, 0.4267], ["C", "4c", 0.0905, 0.4165, 0.169], ["C", "4c", 0.0947, 0.5501, 0.9146], ["C", "4c", 0.1043, 0.0785, 0.896], ["C", "4c", 0.1154, 0.345, 0.3118], ["C", "4c", 0.1163, 0.9259, 0.149], ["C", "4c", 0.1198, 0.4805, 0.0623], ["C", "4c", 0.1298, 0.7915, 0.4113], ["C", "4c", 0.1365, 0.0005, 0.022], ["C", "4c", 0.1492, 0.8611, 0.2865], ["C", "4c", 0.164, 0.7313, 0.5602], ["C", "4c", 0.1698, 0.3329, 0.3481], ["C", "4c", 0.1743, 0.4726, 0.0997], ["C", "4c", 0.1942, 0.2577, 0.4948], ["C", "4c", 0.1991, 0.3967, 0.2414], ["C", "4c", 0.2043, 0.5437, 0.993], ["H", "4c", 0.0013, 0.8213, 0.2571], ["H", "4c", 0.0365, 0.2145, 0.6925], ["H", "4c", 0.0487, 0.4215, 0.1426], ["H", "4c", 0.0598, 0.7177, 0.4933], ["H", "4c", 0.1199, 0.1406, 0.8007], ["H", "4c", 0.1495, 0.604, 0.6084], ["H", "4c", 0.1654, 0.8401, 0.6504], ["H", "4c", 0.178, 1.0003, 0.0277], ["H", "4c", 0.1908, 0.8686, 0.2921], ["H", "4c", 0.2034, 0.7049, 0.5436], ["H", "4c", 0.2407, 0.3897, 0.268], ["O", "4c", 0.0188, 0.182, 0.7786], ["N", "4c", 0.0652, 0.2538, 0.5265], ["N", "4c", 0.0742, 0.6019, 0.7928], ["N", "4c", 0.2132, 0.1978, 0.6155], ["N", "4c", 0.2286, 0.6043, 0.9069]], "relaxed_in": "r²SCAN+rVV10", "starting_structure": "a measured one from the Crystallography Open Database"}, "values": {"filled_shells": {"C 2p": {"electrons_per_atom": 2.6, "centre_eV": -5.63, "lower_mark_eV": -10.1, "upper_mark_eV": -2.1}, "H 1s": {"electrons_per_atom": 0.6, "centre_eV": -6.24, "lower_mark_eV": -10.4, "upper_mark_eV": -3.5}, "O 2p": {"electrons_per_atom": 4.6, "centre_eV": -5.13, "lower_mark_eV": -9.7, "upper_mark_eV": -1.7}, "N 2p": {"electrons_per_atom": 3.4, "centre_eV": -4.61, "lower_mark_eV": -5.8, "upper_mark_eV": -3.3}}, "shares_within_0.3_eV_of_the_valence_band_top_percent": {"C 2p": 85, "O 2p": 12, "H 1s": 1, "N 2p": 1, "the rest": 2}, "shares_within_0.3_eV_of_the_conduction_band_bottom_percent": {"C 2p": 67, "N 2p": 30, "the rest": 2}, "shares_of_the_highest_filled_state_percent": {"C 2p": 86, "O 2p": 11, "H 1s": 1, "the rest": 2}, "shares_of_the_lowest_empty_state_percent": {"C 2p": 66, "N 2p": 31, "the rest": 2}}, "ground_state": {"method": "r²SCAN+rVV10", "program": "our DFT code", "energy_above_hull_meV_per_atom": 305, "magnetic_order": "none"}, "notes_on_the_results": {"notes": ["What a shell has below the lowest energy that is counted, as in the 2s bands of N, O and F, is left out, so its count can be short. That limit may run through a band here, so the marks and centres of C 2p and H 1s may depend on it.", "The remaining notes are on the crystal's structure and ground state.", "In our tests on crystals of molecules, so narrow a gap in r²SCAN+rVV10 was typically 25 to 40% narrower than HSE06's, which may itself be too narrow."]}, "run_times": {"this_property": ["Our DFT code, r²SCAN+rVV10 single point with density of states (74 atoms, 100 k-points, 448-point k-mesh for the density of states): 17 min on 16 vCPUs (Intel Xeon)."]}}